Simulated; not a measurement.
{"formula": "C5H4CuN2O4", "space_group": "P2_1/c", "property": "band gap and magnetic moments under pressure", "method": {"name": "r²SCAN+rVV10, from cells of slightly less and more volume with the shape and atoms relaxed, at 0 K", "program": "dft", "known_error": "In our tests of r²SCAN on nine mostly stiff crystals without moments, the gap's dE/d ln V was on average 1.0 eV from the measured one and its dE/dP 7 meV per GPa, though a soft crystal's error per GPa can be many times that, and those tests say nothing of a magnet's slopes."}, "notes": ["Its molecules, chains or layers are only weakly bound to one another, so the modulus, and any slope per GPa, is rough.", "The remaining notes are on the crystal's structure and ground state.", "r²SCAN binds monovalent Cu in oxides too weakly against divalent Cu and the metal, by about 0.1 eV for each Cu atom in our test against measurement. So it makes Cu₂O unstable against CuO and Cu, though the real one is stable.", "Without a U, the gap in r²SCAN+rVV10 of a compound with moments on an open d shell can be several times too narrow.", "r²SCAN+rVV10 can choose the wrong magnetic order, or give one to a crystal that really has none."], "structure": {"cell": {"a": 8.263, "b": 9.221, "c": 8.331, "beta": 92.48}, "sites": [["Cu", "4e", 0.1272, 0.239, 0.3967], ["C", "4e", 0.0194, 0.014, 0.0914], ["C", "4e", 0.0845, 0.5323, 0.0115], ["C", "4e", 0.4007, 0.0661, 0.8092], ["C", "4e", 0.4338, 0.5643, 0.6831], ["C", "4e", 0.4797, 0.232, 0.4207], ["O", "4e", 0.0251, 0.0826, 0.8115], ["O", "4e", 0.0915, 0.1279, 0.13], ["O", "4e", 0.0923, 0.6599, 0.0652], ["O", "4e", 0.2024, 0.0449, 0.4768], ["N", "4e", 0.3481, 0.1945, 0.8734], ["N", "4e", 0.3869, 0.6928, 0.6125], ["H", "4e", 0.2716, 0.7322, 0.593], ["H", "4e", 0.3165, 0.5139, 0.2623], ["H", "4e", 0.347, 0.4849, 0.7189], ["H", "4e", 0.4812, 0.1275, 0.4781]], "relaxed_in": "r²SCAN+rVV10", "starting_structure": "a measured one from the Crystallography Open Database"}, "values": {"gap_slope_with_pressure_meV_per_GPa": -52.2, "gap_slope_with_log_volume_eV": 1.4, "least_direct_gap_slope_with_log_volume_eV": 1.39, "log_moment_slope_with_log_volume": 0.08, "hydrostatic_bulk_modulus_GPa": 26.7}, "ground_state": {"method": "r²SCAN+rVV10", "program": "dft", "energy_above_hull_meV_per_atom": 166, "band_gap_eV": 1.21, "magnetic_order": "antiferromagnetic"}, "notes_on_the_results": {"notes": ["With 2% less and more volume (steps of 0.02 in ln V), and the shape and atoms relaxed, in the same magnetic order, the pressure changes by +0.58 and −0.49 GPa, which is a bulk modulus of 26.7 GPa. Each 1% of volume changes a by 0.21%, b by 0.21% and c by 0.58%, and the angles too.", "The r²SCAN+rVV10 gap changes by −30 meV when squeezed and by +26 meV when stretched, so dE/d ln V is 1.40 eV and dE/dP is −52.2 meV per GPa.", "The gap stays direct, so the least direct gap has nearly the same slope.", "The integral of the spin density's size, which is 0.07 μB per atom, changes by −0.17% when squeezed and by +0.15% when stretched, so d ln m/d ln V is 0.08."]}, "run_times": {"this_property": ["r²SCAN+rVV10 relaxation in a fixed cell, 11 runs (128 atoms, 30 k-points, spin-polarised): from 4.7 min (4 steps) to 14 min (7 steps) on 16 vCPUs (Intel Xeon), summing to 98 min.", "r²SCAN+rVV10 single point with band energies, 3 runs (128 atoms, 30 k-points, bands at 41 k-points, spin-polarised): 3.0 to 3.6 min each on 16 vCPUs (Intel Xeon), summing to 10 min.", "Together these used 29 vCPU-hours."]}}